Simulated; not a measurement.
{"material": "Y₅Si₃ on N-terminated diamond(110)", "family": "contacts to diamond", "design": {"semiconductor": "diamond", "face": "(110)", "contact": "Y5Si3", "termination": "N"}, "name": "Y₅Si₃ on N-terminated diamond(110)", "semiconductor": "diamond", "semiconductor_face": "(110)", "contact": "Y5Si3", "contact_structure": "Mn₅Si₃ type", "contact_space_group": "P6_3/mcm", "spin": "none, so any magnetic order is left out", "terminating_element": "N", "segregated_element": null, "method": "Periodic cells of alternating semiconductor and contact, each with two interfaces and its own orientation of the contact, which takes the strain. The learned potential PET-MAD chose each cell's endings and arrangement. Our DFT code then relaxed all but the semiconductor's middle in r²SCAN (PAW, 480 eV). A barrier joins r²SCAN's Fermi level to the bulk's HSE06 band edges through the electrostatic potential in that middle, with spin–orbit coupling in the valence edge. It and the interface energy are means of the cell's two interfaces. The interface energy is against the bulk semiconductor and the strained contact, whose strain energy is the learned potential's, at the chemical potentials given, which are in the middle of any range that is left free, and against the pure element for any added atoms. That with no reservoir has each cell at the potentials that favour it least, of those that the two crystals allow. A relaxation has settled once its forces are under 0.12 eV/Å and the next step promises under 0.03 eV, or once they are under 0.35 eV/Å and two steps have gained under 0.03 eV.", "check_against_measurements": {"summary": "This method failed its comparison with measurements on such contacts. Against published hole barriers of 38 contacts on bare or terminated diamond, it was 0.62 eV off (root mean square), and 0.31 eV too high on average. The difference between two contacts or terminations was 0.66 eV off, which ties with the 0.67 eV of predicting none. Compounds and interface energies are unchecked. That comparison came before terminated faces were made to keep their order, and a rerun of most of those cases was no better. The calculated gap is 5.30 eV, against a measured 5.47 (as quoted by Baumann and Nemanich, Journal of Applied Physics 83, 2072, 1998). So these values are this method's, and aren't known to be a real contact's.", "properties": {}}, "notes": ["with one cell, the barrier is that of the arrangement found, and another search could give a different one", "every interface is clean and at 0 K; the search lets the outer 3 to 4 Å of each crystal mix, which for a reactive metal can take up most or all of the contact, as that may be only 11 Å thick", "the search is short and can miss the lowest arrangement, and the barriers have no image lowering or band bending", "the k-mesh is shifted to leave out the zone's centre, so states at a band's very edge aren't sampled; a negative barrier means that the Fermi level lies in the band, and its size is rough", "VASP supplied the band edges' small steps from the k-mesh to the true extrema, and the spin–orbit shift", "each face has one terminating atom for each of its outer atoms, and the search favoured arrangements that keep that layer on it under the contact"], "electron_barrier_eV": 2.74, "hole_barrier_eV": 2.56, "hse06_band_gap_eV": 5.3, "interface_energy_J_per_m2": 4.23, "interface_energy_with_no_reservoir_J_per_m2": 4.36, "values_are": "means over the cells", "cells_without_a_result": 0, "barrier_standard_error_eV": 0.17, "barrier_standard_error_is": "from the 0.17 eV by which such a contact's cells usually scatter", "chemical_potentials_against_the_elements_eV": {"C": 0.0, "Y": -0.65, "Si": -1.08}, "cells": [{"contact_face": "(10-10)", "contact_strains_percent": [3.1, -3.6], "area_angstrom2": 53.8, "formula": "C156N24Si10Y18", "electron_barrier_eV": 2.74, "hole_barrier_eV": 2.56, "interface_energy_J_per_m2": 4.23, "k_mesh": [4, 4, 1], "largest_force_eV_per_angstrom": 0.27, "relaxation_settled": true, "thickest_mixed_layer_angstrom": 0.0, "contact_atoms": 28, "contact_atoms_over_3.6_angstrom_from_the_semiconductors": 20, "structure_from_the_learned_potential": {"lattice_angstrom": [[5.035, 3.561, 0.0], [-5.035, 7.121, 0.0], [2.272, -2.93, 31.919]], "species": ["Y", "Y", "Si", "Si", "Si", "Si", "Y", "Y", "Y", "Y", "N", "N", "N", "N", "N", "N", "N", "N", "N", "N", "N", "N", "C", "C", "C", "C", "C", "C", "C", "C", "C", "C", "C", "C", "C", "C", "C", "C", "C", "C", "C", "C", "C", "C", "C", "C", "C", "C", "C", "C", "C", "C", "C", "C", "C", "C", "C", "C", "C", "C", "C", "C", "C", "C", "C", "C", "C", "C", "C", "C", "C", "C", "C", "C", "C", "C", "C", "C", "C", "C", "C", "C", "C", "C", "C", "C", "C", "C", "C", "C", "C", "C", "C", "C", "C", "C", "C", "C", "C", "C", "C", "C", "C", "C", "C", "C", "C", "C", "C", "C", "C", "C", "C", "C", "C", "C", "C", "C", "C", "C", "C", "C", "C", "C", "C", "C", "C", "C", "C", "C", "C", "C", "C", "C", "C", "C", "C", "C", "C", "C", "C", "C", "C", "C", "C", "C", "C", "C", "C", "C", "C", "C", "C", "C", "C", "C", "C", "C", "C", "C", "C", "C", "C", "C", "C", "C", "C", "C", "C", "C", "C", "C", "C", "C", "C", "C", "C", "C", "N", "N", "N", "N", "N", "N", "N", "N", "N", "N", "N", "N", "Y", "Y", "Y", "Y", "Si", "Si", "Si", "Si", "Y", "Y", "Y", "Y", "Si", "Si", "Y", "Y", "Y", "Y"], "cartesian_positions_angstrom": [[2.188, 3.52, -12.979], [-0.599, 2.102, -12.936], [-3.021, 7.591, -12.288], [1.574, 6.551, -12.308], [0.061, 4.47, -11.233], [4.668, 3.319, -11.218], [-0.606, 7.619, -10.221], [-2.589, 5.024, -10.132], [1.152, 2.112, -9.869], [2.681, 5.118, -9.804], [-1.644, 8.182, -8.276], [-2.183, 3.41, -8.26], [0.953, 8.095, -8.221], [2.185, 3.365, -8.203], [0.297, 6.985, -8.202], [4.155, 4.687, -8.185], [-2.602, 7.148, -8.137], [-1.18, 4.366, -8.128], [0.022, 0.061, -8.067], [0.044, 3.59, -8.046], [1.227, 4.389, -8.048], [-3.811, 7.931, -7.986], [-1.359, 8.926, -7.01], [1.192, 8.892, -6.977], [2.614, 6.212, -6.976], [-2.531, 6.205, -6.963], [0.06, 6.227, -6.976], [-1.24, 5.326, -6.96], [-0.064, 9.804, -6.935], [2.447, 2.68, -6.92], [1.318, 5.316, -6.902], [-1.158, 1.791, -6.908], [0.034, 2.7, -6.826], [1.252, 1.75, -6.809], [-1.276, 8.003, -5.718], [1.251, 8.006, -5.705], [-2.496, 3.567, -5.706], [0.001, 7.114, -5.709], [-2.523, 7.095, -5.674], [3.796, 4.448, -5.665], [2.521, 3.569, -5.668], [-1.244, 4.463, -5.664], [-0.022, 10.648, -5.64], [1.289, 4.47, -5.626], [0.026, 3.584, -5.625], [-3.793, 7.981, -5.61], [-1.262, 8.891, -4.421], [-3.774, 5.336, -4.416], [2.522, 6.238, -4.416], [-0.004, 6.237, -4.414], [-2.516, 6.229, -4.408], [2.525, 2.666, -4.407], [3.78, 5.347, -4.403], [-1.263, 5.345, -4.41], [-0.007, 9.772, -4.403], [1.267, 5.354, -4.395], [1.264, 1.774, -4.382], [0.007, 2.675, -4.384], [-2.518, 7.121, -3.147], [1.259, 8.011, -3.147], [2.518, 3.561, -3.147], [-3.777, 8.011, -3.147], [0.0, 3.561, -3.147], [3.777, 4.451, -3.147], [0.0, 7.121, -3.147], [-1.259, 4.451, -3.147], [0.0, 0.0, -3.147], [-1.259, 8.011, -3.147], [-2.518, 3.561, -3.147], [1.259, 4.451, -3.147], [-1.259, 8.902, -1.888], [-2.518, 6.231, -1.888], [3.777, 5.341, -1.888], [2.518, 2.67, -1.888], [1.259, 5.341, -1.888], [0.0, 2.67, -1.888], [-3.777, 5.341, -1.888], [0.0, 6.231, -1.888], [1.259, 1.78, -1.888], [0.0, 9.792, -1.888], [-1.259, 5.341, -1.888], [2.518, 6.231, -1.888], [0.0, 0.0, -0.629], [-1.259, 8.011, -0.629], [0.0, 3.561, -0.629], [3.777, 4.451, -0.629], [-2.518, 3.561, -0.629], [1.259, 4.451, -0.629], [-2.518, 7.121, -0.629], [1.259, 8.011, -0.629], [2.518, 3.561, -0.629], [1.259, 0.89, -0.629], [0.0, 7.121, -0.629], [-1.259, 4.451, -0.629], [1.259, 1.78, 0.629], [0.0, 9.792, 0.629], [1.259, 5.341, 0.629], [0.0, 2.67, 0.629], [-1.259, 5.341, 0.629], [2.518, 6.231, 0.629], [-1.259, 8.902, 0.629], [-2.518, 6.231, 0.629], [-1.259, 1.78, 0.629], [2.518, 2.67, 0.629], [-3.777, 5.341, 0.629], [0.0, 6.231, 0.629], [2.518, 3.561, 1.888], [1.259, 0.89, 1.888], [-2.518, 3.561, 1.888], [1.259, 4.451, 1.888], [0.0, 7.121, 1.888], [-1.259, 4.451, 1.888], [0.0, 0.0, 1.888], [-1.259, 8.011, 1.888], [0.0, 3.561, 1.888], [3.777, 4.451, 1.888], [-2.518, 7.121, 1.888], [1.259, 8.011, 1.888], [-1.259, 1.78, 3.147], [2.518, 2.67, 3.147], [-1.259, 5.341, 3.147], [2.518, 6.231, 3.147], [-3.777, 5.341, 3.147], [0.0, 6.231, 3.147], [1.259, 1.78, 3.147], [0.0, 9.792, 3.147], [1.259, 5.341, 3.147], [0.0, 2.67, 3.147], [-1.259, 8.902, 3.147], [-2.518, 6.231, 3.147], [0.002, 0.002, 4.393], [1.258, 8.009, 4.396], [-0.002, 7.111, 4.404], [1.263, 0.897, 4.405], [3.779, 4.455, 4.405], [-2.518, 3.556, 4.405], [-2.515, 7.12, 4.41], [-1.258, 8.012, 4.406], [1.264, 4.45, 4.415], [2.524, 3.564, 4.411], [0.004, 3.561, 4.414], [-1.26, 4.444, 4.412], [-0.006, 9.802, 5.636], [1.247, 8.894, 5.642], [-0.01, 6.205, 5.652], [-2.527, 6.223, 5.664], [1.266, 1.8, 5.663], [-1.255, 1.787, 5.667], [-1.263, 8.901, 5.671], [2.518, 6.224, 5.666], [1.262, 5.33, 5.677], [2.525, 2.683, 5.677], [0.0, 2.684, 5.683], [-1.272, 5.328, 5.675], [0.011, 0.025, 6.869], [1.231, 7.983, 6.876], [-0.026, 7.087, 6.883], [1.279, 0.914, 6.896], [-2.536, 7.123, 6.925], [3.783, 4.48, 6.929], [-1.256, 7.992, 6.929], [2.506, 7.107, 6.918], [0.018, 3.563, 6.972], [1.264, 4.457, 6.967], [-1.271, 4.44, 6.963], [2.54, 3.571, 6.97], [0.005, 9.812, 8.064], [1.231, 8.871, 8.078], [-0.057, 6.248, 8.164], [-2.616, 6.218, 8.164], [-1.187, 8.892, 8.177], [1.335, 1.757, 8.193], [2.506, 6.244, 8.212], [-1.241, 1.812, 8.217], [1.205, 5.349, 8.229], [-1.354, 5.359, 8.236], [0.084, 2.67, 8.237], [2.62, 2.642, 8.248], [0.029, 0.075, 9.238], [0.039, 7.191, 9.298], [1.221, 7.98, 9.297], [-3.808, 7.949, 9.331], [2.44, 7.211, 9.376], [3.856, 4.415, 9.377], [-2.902, 6.883, 9.453], [0.973, 4.584, 9.459], [-0.925, 8.206, 9.463], [0.325, 3.471, 9.473], [-1.598, 4.607, 9.521], [2.881, 3.398, 9.494], [-1.372, 6.47, 11.056], [0.275, 9.439, 11.097], [-1.16, 3.005, 11.368], [1.934, 3.926, 11.47], [-3.402, 8.24, 12.492], [1.233, 7.054, 12.496], [4.363, 3.961, 13.496], [-0.251, 5.019, 13.531], [-3.118, 5.89, 14.191], [-0.883, 8.052, 14.225], [2.439, 5.95, 14.814], [1.027, 2.589, 14.835], [1.126, 7.94, 16.571], [-2.578, 7.803, 16.588], [-0.729, 5.19, 16.588], [4.314, 3.436, 16.585], [2.542, 6.038, 18.351], [1.146, 2.665, 18.361]]}, "structure_relaxed_in_r2scan": {"lattice_angstrom": [[5.035, 3.561, 0.0], [-5.035, 7.121, 0.0], [2.396, -2.899, 32.003]], "species": ["Y", "Y", "Si", "Si", "Si", "Si", "Y", "Y", "Y", "Y", "N", "N", "N", "N", "N", "N", "N", "N", "N", "N", "N", "N", "C", "C", "C", "C", "C", "C", "C", "C", "C", "C", "C", "C", "C", "C", "C", "C", "C", "C", "C", "C", "C", "C", "C", "C", "C", "C", "C", "C", "C", "C", "C", "C", "C", "C", "C", "C", "C", "C", "C", "C", "C", "C", "C", "C", "C", "C", "C", "C", "C", "C", "C", "C", "C", "C", "C", "C", "C", "C", "C", "C", "C", "C", "C", "C", "C", "C", "C", "C", "C", "C", "C", "C", "C", "C", "C", "C", "C", "C", "C", "C", "C", "C", "C", "C", "C", "C", "C", "C", "C", "C", "C", "C", "C", "C", "C", "C", "C", "C", "C", "C", "C", "C", "C", "C", "C", "C", "C", "C", "C", "C", "C", "C", "C", "C", "C", "C", "C", "C", "C", "C", "C", "C", "C", "C", "C", "C", "C", "C", "C", "C", "C", "C", "C", "C", "C", "C", "C", "C", "C", "C", "C", "C", "C", "C", "C", "C", "C", "C", "C", "C", "C", "C", "C", "C", "C", "C", "N", "N", "N", "N", "N", "N", "N", "N", "N", "N", "N", "N", "Y", "Y", "Y", "Y", "Si", "Si", "Si", "Si", "Y", "Y", "Y", "Y", "Si", "Si", "Y", "Y", "Y", "Y"], "cartesian_positions_angstrom": [[2.116, 3.473, -12.977], [-0.701, 2.092, -12.976], [-3.152, 7.606, -12.264], [1.527, 6.538, -12.344], [-0.025, 4.41, -11.236], [4.636, 3.278, -11.32], [-0.718, 7.614, -10.136], [-2.684, 4.906, -10.054], [0.909, 2.066, -9.82], [2.582, 5.084, -9.772], [-1.622, 8.222, -8.233], [-2.176, 3.355, -8.25], [0.916, 8.203, -8.272], [2.176, 3.339, -8.199], [0.394, 6.908, -8.287], [4.166, 4.703, -8.192], [-2.577, 7.186, -8.116], [-1.19, 4.343, -8.119], [0.031, 0.076, -8.063], [0.031, 3.586, -8.034], [1.216, 4.363, -8.029], [-3.795, 7.945, -7.957], [-1.356, 8.938, -6.984], [1.16, 8.909, -7.016], [2.608, 6.191, -6.981], [-2.532, 6.22, -6.968], [0.083, 6.218, -7.023], [-1.25, 5.324, -6.977], [-0.07, 9.83, -6.916], [2.445, 2.68, -6.908], [1.31, 5.301, -6.893], [-1.164, 1.785, -6.899], [0.024, 2.699, -6.813], [1.25, 1.754, -6.794], [-1.276, 8.006, -5.713], [1.243, 8.013, -5.728], [-2.511, 3.568, -5.716], [0.001, 7.122, -5.732], [-2.526, 7.101, -5.666], [3.786, 4.445, -5.655], [2.513, 3.575, -5.656], [-1.255, 4.47, -5.669], [-0.032, 10.665, -5.625], [1.282, 4.468, -5.615], [0.016, 3.59, -5.614], [-3.798, 7.984, -5.599], [-1.262, 8.888, -4.417], [-3.778, 5.332, -4.425], [2.521, 6.249, -4.417], [-0.002, 6.239, -4.428], [-2.517, 6.225, -4.411], [2.52, 2.665, -4.405], [3.773, 5.347, -4.405], [-1.262, 5.345, -4.411], [-0.007, 9.774, -4.401], [1.267, 5.362, -4.394], [1.255, 1.778, -4.377], [-0.003, 2.678, -4.384], [-2.518, 7.121, -3.147], [1.259, 8.011, -3.147], [2.518, 3.561, -3.147], [-3.777, 8.011, -3.147], [0.0, 3.561, -3.147], [3.777, 4.451, -3.147], [0.0, 7.121, -3.147], [-1.259, 4.451, -3.147], [0.0, 0.0, -3.147], [-1.259, 8.011, -3.147], [-2.518, 3.561, -3.147], [1.259, 4.451, -3.147], [-1.259, 8.902, -1.888], [-2.518, 6.231, -1.888], [3.777, 5.341, -1.888], [2.518, 2.67, -1.888], [1.259, 5.341, -1.888], [0.0, 2.67, -1.888], [-3.777, 5.341, -1.888], [0.0, 6.231, -1.888], [1.259, 1.78, -1.888], [0.0, 9.792, -1.888], [-1.259, 5.341, -1.888], [2.518, 6.231, -1.888], [0.0, 0.0, -0.629], [-1.259, 8.011, -0.629], [0.0, 3.561, -0.629], [3.777, 4.451, -0.629], [-2.518, 3.561, -0.629], [1.259, 4.451, -0.629], [-2.518, 7.121, -0.629], [1.259, 8.011, -0.629], [2.518, 3.561, -0.629], [1.259, 0.89, -0.629], [0.0, 7.121, -0.629], [-1.259, 4.451, -0.629], [1.259, 1.78, 0.629], [0.0, 9.792, 0.629], [1.259, 5.341, 0.629], [0.0, 2.67, 0.629], [-1.259, 5.341, 0.629], [2.518, 6.231, 0.629], [-1.259, 8.902, 0.629], [-2.518, 6.231, 0.629], [-1.259, 1.78, 0.629], [2.518, 2.67, 0.629], [-3.777, 5.341, 0.629], [0.0, 6.231, 0.629], [2.518, 3.561, 1.888], [1.259, 0.89, 1.888], [-2.518, 3.561, 1.888], [1.259, 4.451, 1.888], [0.0, 7.121, 1.888], [-1.259, 4.451, 1.888], [0.0, 0.0, 1.888], [-1.259, 8.011, 1.888], [0.0, 3.561, 1.888], [3.777, 4.451, 1.888], [-2.518, 7.121, 1.888], [1.259, 8.011, 1.888], [-1.259, 1.78, 3.147], [2.518, 2.67, 3.147], [-1.259, 5.341, 3.147], [2.518, 6.231, 3.147], [-3.777, 5.341, 3.147], [0.0, 6.231, 3.147], [1.259, 1.78, 3.147], [0.0, 9.792, 3.147], [1.259, 5.341, 3.147], [0.0, 2.67, 3.147], [-1.259, 8.902, 3.147], [-2.518, 6.231, 3.147], [0.003, 0.006, 4.39], [1.258, 8.01, 4.397], [-0.005, 7.118, 4.398], [1.263, 0.901, 4.402], [3.774, 4.45, 4.404], [-2.522, 3.555, 4.406], [-2.519, 7.119, 4.404], [-1.267, 8.013, 4.407], [1.258, 4.452, 4.421], [2.513, 3.564, 4.415], [-0.002, 3.567, 4.416], [-1.265, 4.446, 4.413], [0.0, 9.803, 5.631], [1.255, 8.896, 5.64], [-0.012, 6.213, 5.652], [-2.52, 6.228, 5.662], [1.264, 1.802, 5.66], [-1.262, 1.791, 5.666], [-1.262, 8.912, 5.663], [2.515, 6.229, 5.673], [1.257, 5.336, 5.693], [2.52, 2.688, 5.681], [-0.001, 2.684, 5.687], [-1.269, 5.327, 5.675], [0.016, 0.028, 6.86], [1.236, 7.981, 6.87], [-0.028, 7.101, 6.876], [1.28, 0.914, 6.887], [-2.537, 7.134, 6.91], [3.782, 4.477, 6.922], [-1.255, 7.997, 6.91], [2.511, 7.103, 6.93], [0.007, 3.558, 6.994], [1.25, 4.451, 6.995], [-1.272, 4.45, 6.975], [2.532, 3.569, 6.978], [0.011, 9.822, 8.055], [1.233, 8.873, 8.07], [-0.056, 6.269, 8.152], [-2.618, 6.232, 8.154], [-1.185, 8.892, 8.162], [1.331, 1.745, 8.18], [2.503, 6.247, 8.237], [-1.246, 1.793, 8.23], [1.169, 5.354, 8.289], [-1.357, 5.383, 8.24], [0.102, 2.662, 8.283], [2.618, 2.634, 8.246], [0.027, 0.068, 9.218], [0.041, 7.209, 9.286], [1.228, 7.984, 9.291], [-3.8, 7.938, 9.323], [2.451, 7.23, 9.376], [3.842, 4.384, 9.378], [-2.904, 6.87, 9.45], [0.855, 4.677, 9.556], [-0.916, 8.232, 9.453], [0.343, 3.36, 9.544], [-1.597, 4.655, 9.51], [2.885, 3.35, 9.491], [-1.317, 6.478, 11.028], [0.346, 9.504, 11.078], [-1.098, 3.106, 11.307], [1.967, 3.951, 11.38], [-3.378, 8.286, 12.58], [1.286, 7.171, 12.492], [4.412, 3.958, 13.53], [-0.275, 5.022, 13.616], [-3.076, 5.912, 14.237], [-0.856, 8.088, 14.24], [2.46, 5.982, 14.79], [0.997, 2.638, 14.892], [1.116, 7.979, 16.62], [-2.497, 7.808, 16.644], [-0.698, 5.233, 16.612], [4.352, 3.433, 16.654], [2.654, 6.029, 18.372], [1.192, 2.688, 18.469]]}}], "notes_on_the_results": {"notes": ["the search could add or remove atoms at the chemical potentials given, as if from a reservoir, and the interface energy includes what that gained; had the two crystals been their only source, with pure elements left over, the same cells would give 4.36 J/m², or less if those elements reacted in turn"]}, "run_times": ["structure search with the learned potential PET-MAD (208 atoms): 1,492 s on 16 vCPUs (AMD EPYC).", "r²SCAN relaxation in our DFT code (208 atoms): 253 s on 16 vCPUs (AMD EPYC).", "r²SCAN single point in our DFT code (208 atoms): 228 s on 16 vCPUs (AMD EPYC)."]}